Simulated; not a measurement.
{"fragment": "AlCl", "formula": "AlCl", "covered_by": "Al(CH3)*, 6 in the cell, or 5.9 a nm²", "face": "RhAl(110)", "about": "Part of a network of reactions for the thermal atomic layer deposition of RhAl on itself. The slab was cut from the crystal at rev-vdW-DF2's lattice (a = 2.990 Å), and is 6.4 Å thick, with its lowest 50% of atoms held and Al and Rh outermost. In rev-vdW-DF2 it had the lowest surface energy of 8 endings of 5 low-index faces that aren't polar, each in its smallest cell, at chemical potentials midway between those of the film's equilibria with its two neighbouring solids. In rev-vdW-DF2's tests of this slab with Cl, CO and an adatom, a finer k-mesh than the energies' moved an energy of adsorption by up to 0.04 eV (2.3%), a wider cell (where the site was the same) by 0.009 eV (0.5%), and more held layers by 0.06 eV (3.7%), where the percentages are of those energies' mean size.", "method": "Plane-wave PAW DFT in our DFT code. rev-vdW-DF2 made the structures and vibrations, from starts that learned potentials proposed, and r²SCAN+rVV10, optB88-vdW and RPBE are single points on those structures. optB88-vdW is close kin to rev-vdW-DF2, so their agreement shows little. RPBE has no dispersion, so it binds large fragments too weakly, to the slab and to each other. A star marks what is adsorbed. Energies are electronic, with no zero-point energy unless they say so. PET-MAD ran with D3 dispersion. The slab is Al32Rh32, with its lowest 32 atoms held, in a cell of 1.01 nm² by 25 Å, with a dipole correction. Its k-mesh is 2×2 shifted for structures and 3×3 for energies, which are extrapolated from a Gaussian smearing of 0.2 eV. Each energy had a search for lower electronic states. rev-vdW-DF2's also tested for a magnet, and the other methods have spin only where it found one. In a bond or a structure the slab's atoms are marked (s) and the layer's (l), and z is from the slab's highest atom under the layer alone. Atoms count as bonded within 1.22 times the sum of their covalent radii plus 0.1 Å, and hollows of different stacking aren't told apart. Wavenumbers are with the slab held still, so by the reduced mass the stretch of a bond to one of its atoms is too low, by up to about half where that atom is much the lighter. The layer is held still too, so the stretch of a heavy atom's bond to one of its light atoms can be several times too low. The layer's copies are spectators, and whatever the equation names is added to them. Every structure has that same count, which stay whole on the slab but are arranged anew, and its energy is taken against the layer alone, as its own search arranged it, which needn't be the lowest way. What is added can squeeze the spectators into the rest of a small cell, which can cost more than on a wide face at this coverage. Only a metal atom that is added, bare or in a complex, may bond to spectators, and not if one of its ligands is their like. Any other bond to one counts as another species, and so as another step. Whether such a layer would form, or last at a process's temperature, isn't tested here.", "the_layer_alone_in_rev-vdW-DF2": {"copies_by_their_bonds": {"Al to 2 Al and 2 Rh": 6}}, "known_errors": ["Against 9 binding energies of H, O and small molecules on Ru, Rh and Ir, derived from measurements, the mean absolute error was 0.33 eV (29% of the mean size) in rev-vdW-DF2, 0.49 (43%) in r²SCAN+rVV10, 0.33 (29%) in optB88-vdW and 0.29 (25%) in RPBE. In rev-vdW-DF2, all of them were too strong. RPBE's error is mostly that of NH₃ and two alkanes, which it binds too weakly or not at all. In rev-vdW-DF2, 7 differences between them of over 0.2 eV (0.61 on average) were 25% off, and 100% had the right sign. So rev-vdW-DF2 missed our pass mark (0.2 eV and 25%, with differences under 50% off and 85% right in sign). Trends between faces are barely tested. No measured case had a halogen, a precursor or a large ligand, or was on Mo or a compound.", "In all 26 whole reactions that were checked against tabulated enthalpies (of metal halides, carbonyls and RuO₄), all four methods put the way from the gaseous precursor to the film too far uphill, by a mean 1.6 to 1.9 eV a molecule (47% to 57% of the mean size). Their spread doesn't show this error, and how it's shared among the steps is unknown.", "That check is of clean faces. Among spectators only two values were checked, water's binding among O on Ru and CO's barrier to burning among O on Rh (with 0.44 of a layer, against the measured 0.5), and the mean absolute error was 0.18 eV (20% of the mean size) in rev-vdW-DF2, 0.33 (37%) in r²SCAN+rVV10, 0.18 (21%) in optB88-vdW and 0.27 (30%) in RPBE. These are too few for a pass.", "A lower arrangement may exist. A fragment that is no step's reactant has seldom had such a start.", "Of 161 random states and tops on covered faces, a search twice as long from another seed found one lower by over 0.1 eV for 29 (18%), by 1.12 eV at most, and only a higher one for 25. It found one for 1 of the 2 that had none.", "In 14 random cases with no spin in the narrower cells, VASP's r²SCAN+rVV10 gave the saddles' heights over their two ends within 0.008 eV of this program's on average (1.0% of their mean size), and 0.04 eV at worst."], "search": "The learned potential PET-MAD relaxed 64 starts, and then 32 changes to the lowest. Some were set aside, as it bonded to a spectator (6 starts). Another learned potential relaxed the lowest again. DFT relaxed 4 of the proposed structures.", "reaction": "AlCl(g) → AlCl*", "its_energy_eV": {"covered": {"rev-vdW-DF2": -2.25, "r²SCAN+rVV10": -2.84, "optB88-vdW": -2.16, "RPBE": -1.39, "range": "1.45 eV, 67% of their mean size (0.68 eV without RPBE)", "signs": "agree"}, "clean": {"rev-vdW-DF2": -3.03, "r²SCAN+rVV10": -3.56, "optB88-vdW": -2.96, "RPBE": -2.67}}, "rise_from_the_clean_face_eV": {"rev-vdW-DF2": 0.79, "r²SCAN+rVV10": 0.72, "optB88-vdW": 0.81, "RPBE": 1.29, "range": "0.57 eV, 63% of their mean size (0.09 eV without RPBE)", "signs": "agree"}, "in_rev-vdW-DF2": {"bonded": "Al to 2 Al and 2 Rh; Al to a spectator's Al (×2)", "bonded_on_the_clean_face": "Al to 2 Al and 2 Rh", "bonds_to_the_slab_Å": {"Al1–Rh(s)": [2.4, 2.4], "Al1–Al(s)": [2.76, 3.1]}, "own_bonds_Å": {"Al1–Cl2": 2.18}, "bader_charge_e": 0.89, "bader_charges_e": {"Al1": 1.71, "Cl2": -0.82}, "work_function_eV": {"the_layer_alone": 3.98, "with_it": 4.08}, "wavenumbers_cm-1": "63 89 143 235 255 475", "to_the_nearest_spectators_Å": ["Al1–Al(l) 3.01", "Al1–Al(l) 3.01", "Cl2–Al(l) 3.23"], "structure_Å": "Al1 0.00 0.00 1.80; Cl2 -1.00 0.71 3.60; Al(s) -1.54 1.09 -0.22; Al(s) 2.02 -1.43 -0.07; Rh(s) 1.09 1.06 -0.06; Rh(s) -0.64 -1.38 -0.06; Al(l) -1.34 -2.69 1.89; Al(l) 2.09 2.16 1.89; Al(l) -3.27 2.31 1.95"}, "run_times": ["a search for a fragment's layers with the learned potential PET-MAD (124 atoms): 4,062 s on 16 vCPUs (AMD EPYC).", "anneals by molecular dynamics, and relaxations with a learned potential, and not DFT (94 atoms): 53 s on one shared H100.", "relaxations with a learned potential, and not DFT, 2 runs (94 to 96 atoms): 2 s each on one shared H100.", "rev-vdW-DF2 relaxation of a slab in our DFT code, 9 runs (94 to 96 atoms): 95 to 203 s each on 16 vCPUs (AMD EPYC, Intel Xeon).", "rev-vdW-DF2 single point on a slab in our DFT code, with a search for lower electronic states, 3 runs (94 to 96 atoms): 23 to 240 s each on 16 vCPUs (AMD EPYC).", "a search for a fragment's poses with the learned potential PET-MAD (66 atoms): 91 s on 16 vCPUs (AMD EPYC).", "a search for a fragment's poses among spectators with the learned potential PET-MAD (96 atoms): 335 s on 16 vCPUs (AMD EPYC).", "r²SCAN+rVV10 single point on a slab in our DFT code, with a search for lower electronic states, 2 runs (94 to 96 atoms): 102 to 149 s each on 16 vCPUs (AMD EPYC).", "optB88-vdW single point on a slab in our DFT code, with a search for lower electronic states, 2 runs (94 to 96 atoms): 42 to 48 s each on 16 vCPUs (AMD EPYC).", "RPBE single point on a slab in our DFT code, with a search for lower electronic states, 2 runs (94 to 96 atoms): 31 to 44 s each on 16 vCPUs (AMD EPYC).", "rev-vdW-DF2 force constants of an adsorbate by finite differences in our DFT code (96 atoms): 189 s on 16 vCPUs (Intel Xeon)."]}